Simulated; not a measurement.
{"material": "amorphous SiO₂/largely crystalline HfO₂ with an oxide layer of 75% W and 25% Nb", "family": "dipole layers between amorphous silica and largely crystalline hafnia", "design": {"dopant": "W", "codopant": "Nb", "share": 25}, "added_cations_1e14_per_cm2": {"Nb": 1.81, "W": 5.44}, "method": "Learned potentials made this structure. NEP89 quenched the two films, and PET-MAD relaxed them, and then, with every mass set to 25 u, melted the middle of the stack at 5000 K, held it at 3200 K for 4.5 ps, cooled it to 1400 K in 9 ps and then to 100 K, and relaxed it. r²SCAN at 500 eV (PAW, Γ point, dipole correction) then relaxed it for up to 12 steps, towards 0.12 eV/Å. Atoms tagged 0 stayed where the potentials put them, and those tagged 2 moved as one body. The undoped stacks' and crystalline oxides' values were calculated beforehand in the DFT code, with the same PAW files. A threshold shift is the vacuum step of a blank, which is the same stack with a layer of HfO₂, less this stack's.", "check_against_measurements": "This method missed its check: for six elements, differences between mean shifts were 0.32 V off, where 0.25 was allowed and predicting no change gives 0.44. That supports a large change's direction, and not its size. The other quantities are unchecked. No measured shift was compared for Nb. No measured shift was compared for W.", "limits": "There is no silicon channel, gate metal or fixed charge, and the layer was put at the interface by hand. The potentials have no explicit long-range electrostatics. PET-MAD's energies favour large dipoles more than r²SCAN's do, so it probably exaggerates differences between layers. The slab's free faces can set its gap. The melt's height is fixed by an assumed volume for each oxide, which the added thickness mostly repeats.", "note": "This is one small glass. Its step scatters from glass to glass by 0.6 to 1.2 V, depending on the layer, so only the mean of many is a prediction. A state's shares are as the DFT code divides it among the atoms, and another division would give other shares.", "zero_of_the_shifts": "The blank only adds HfO₂ to HfO₂, which should shift nothing, yet its vacuum step lies 0.26 ± 0.05 V from that of the stack with no layer, for an unknown cause. So the zero of these shifts is unsure by about that much, and those from the blank were mostly more negative than the measured ones. This layer's mean shift is negative from the blank and positive from the stack with no layer, so the calculation doesn't show which way it moves a threshold.", "threshold_shift_of_all_cells_V": {"mean": -0.154, "standard_error": 0.077, "cells": 127, "mean_from_the_stack_with_no_layer": 0.11}, "r2SCAN": {"vacuum_step_hafnia_less_silica_eV": -1.548, "slab_gap_eV": 3.053, "highest_filled_state_shares": {"Si": 0.0, "O": 0.95, "Hf": 0.02, "W": 0.01, "Nb": 0.01}, "lowest_empty_state_shares": {"Si": 0.0, "O": 0.39, "Hf": 0.03, "W": 0.53, "Nb": 0.05}, "threshold_shift_V": -0.594, "largest_force_left_eV_per_angstrom": 1.775, "dopants": {"Nb": {"effective_coordination_number": 4.4, "oxygen_bond_angstrom": 1.909, "share_of_its_oxygens_on_Si": 0.3, "share_of_its_oxygens_on_Hf": 0.1}, "W": {"effective_coordination_number": 4.64, "oxygen_bond_angstrom": 1.85, "share_of_its_oxygens_on_Si": 0.12, "share_of_its_oxygens_on_Hf": 0.35}}, "Si_O_Si_bridges": 45, "oxygens_on_one_Si": 6, "O_O_bonds": 0}, "structure_from_the_learned_potentials": {"cell_angstrom": [10.5, 10.5, 31.0], "elements": "Si Si O O O Si O Si Si O O Si O O Si O O O O O O Si O O Si Si Si Si O O O Si O O O O Si O Si O O O O O Si O O O Si O O Si O Si O O Si O O O Si O Si O O O O O Si O Si O Hf O Hf O O O O O O O O O Hf Hf Hf Hf O O O O O O O Hf Hf Hf O O O O O Hf Hf O O O O Hf O Hf O O O Hf O Hf Hf O Hf O O Hf O O O O Hf Hf Hf O Hf O O O O O Hf O Hf O O O W O O O O O W O O O O Nb W O O O O O O O O O O O O W O W W Nb O", "tags": "1101001110111000010010110100001001100010000000110111110001011111001110111111111111212121212221121122212222212222121221221212122121211121211112221111111111111111111111111111111", "positions_angstrom": [[0.742, 4.274, 12.876], [5.743, 7.541, 9.749], [6.332, 1.3, 5.445], [4.855, 4.795, 12.229], [5.314, 8.679, 8.652], [4.929, 1.329, 6.298], [6.24, 2.206, 10.337], [7.624, 3.062, 10.494], [0.641, 10.128, 12.3], [9.841, 3.925, 7.172], [7.414, 4.136, 11.699], [8.424, 10.187, 13.269], [2.365, 4.133, 12.997], [1.359, 10.039, 5.691], [8.41, 9.022, 7.639], [3.289, 8.158, 5.872], [5.456, 6.79, 6.668], [0.324, 3.22, 11.754], [3.045, 9.826, 7.884], [9.927, 9.384, 7.21], [4.471, 6.724, 10.242], [8.284, 3.799, 7.633], [3.736, 2.667, 11.156], [10.026, 10.405, 13.475], [10.483, 0.13, 6.336], [10.18, 7.175, 12.13], [7.74, 1.018, 6.219], [6.879, 6.454, 7.362], [4.402, 2.863, 6.378], [0.426, 1.409, 7.206], [0.585, 0.699, 11.056], [3.821, 6.833, 6.651], [3.861, 0.31, 5.608], [6.141, 3.09, 13.696], [10.387, 3.744, 14.204], [8.003, 7.577, 7.034], [0.567, 2.962, 7.598], [3.082, 6.84, 8.129], [10.491, 2.189, 10.591], [7.867, 2.301, 7.206], [8.279, 9.181, 9.231], [9.19, 0.723, 5.465], [6.716, 6.516, 8.982], [3.444, 5.372, 6.024], [4.472, 10.071, 8.658], [1.948, 3.514, 7.024], [7.7, 1.1, 13.455], [4.347, 0.237, 10.138], [2.856, 9.693, 6.254], [0.456, 5.775, 12.306], [8.869, 2.012, 10.616], [3.49, 5.788, 9.353], [6.592, 8.116, 10.98], [6.148, 1.494, 13.688], [8.104, 3.951, 9.225], [0.556, 2.949, 9.216], [3.469, 4.04, 6.974], [0.595, 8.533, 11.924], [7.447, 10.14, 7.001], [9.215, 7.207, 13.411], [6.322, 4.472, 12.875], [5.258, 0.938, 12.449], [3.432, 4.161, 11.763], [10.373, 5.916, 19.512], [3.98, 4.497, 8.479], [5.157, 0.792, 7.832], [2.705, 5.06, 10.577], [8.413, 9.714, 11.724], [4.892, 1.528, 10.984], [7.414, 4.981, 6.938], [8.146, 8.526, 10.692], [9.166, 7.272, 10.844], [7.798, 6.864, 21.428], [2.394, 8.015, 21.913], [7.683, 1.434, 21.372], [4.319, 2.643, 19.806], [9.424, 0.307, 21.537], [9.888, 0.37, 18.036], [4.079, 8.014, 19.946], [0.649, 3.354, 20.314], [8.656, 2.06, 16.45], [5.903, 7.695, 21.776], [2.432, 9.702, 25.547], [6.01, 2.761, 21.795], [2.43, 3.018, 24.021], [2.676, 3.874, 20.012], [5.929, 8.267, 24.027], [9.484, 9.475, 20.085], [4.18, 6.864, 23.541], [6.076, 0.14, 21.483], [9.431, 9.698, 25.552], [7.68, 9.386, 23.734], [2.429, 1.642, 25.494], [3.85, 9.388, 15.479], [7.376, 5.23, 20.376], [4.182, 0.353, 25.119], [2.442, 9.424, 20.27], [9.305, 4.186, 20.202], [2.43, 6.893, 25.496], [0.68, 9.386, 23.731], [0.683, 6.865, 23.54], [4.904, 4.356, 15.569], [0.68, 4.136, 23.728], [5.93, 3.019, 24.021], [7.681, 0.352, 25.12], [2.428, 4.451, 25.548], [7.679, 6.866, 23.541], [9.326, 2.798, 21.884], [4.179, 1.615, 23.537], [7.681, 5.602, 25.12], [0.683, 1.614, 23.536], [9.43, 3.018, 24.021], [9.419, 8.135, 21.863], [5.932, 4.447, 25.55], [7.732, 0.169, 19.468], [4.18, 5.602, 25.122], [7.682, 1.614, 23.537], [5.804, 9.236, 19.902], [0.681, 5.602, 25.119], [9.431, 6.889, 25.494], [0.729, 1.637, 21.449], [4.181, 4.136, 23.733], [2.43, 0.315, 21.756], [9.43, 8.268, 24.025], [8.963, 7.226, 16.096], [4.184, 9.388, 23.73], [9.43, 1.638, 25.49], [8.103, 4.318, 15.756], [2.432, 8.269, 24.024], [4.266, 1.356, 21.421], [0.681, 0.353, 25.117], [2.578, 2.797, 21.84], [3.996, 6.704, 21.418], [7.755, 8.226, 19.918], [5.93, 9.696, 25.555], [1.981, 2.182, 18.701], [9.431, 4.449, 25.548], [2.212, 5.566, 21.171], [6.011, 3.815, 19.787], [9.473, 5.555, 21.745], [0.593, 6.771, 21.376], [5.932, 1.636, 25.488], [7.681, 4.136, 23.731], [5.928, 6.888, 25.496], [0.727, 5.756, 17.808], [7.622, 9.124, 14.195], [7.713, 9.95, 16.675], [2.205, 9.773, 18.229], [4.162, 0.009, 19.949], [0.483, 5.157, 16.071], [7.981, 0.83, 17.609], [6.231, 4.534, 17.923], [2.042, 10.293, 13.172], [0.658, 8.318, 20.04], [2.271, 5.009, 18.332], [4.866, 0.279, 16.722], [6.372, 4.979, 16.165], [5.587, 0.883, 15.057], [7.826, 2.738, 19.75], [4.545, 5.075, 20.413], [9.729, 4.203, 17.902], [6.328, 6.77, 16.098], [3.291, 1.102, 16.921], [0.796, 0.339, 19.877], [0.615, 2.324, 16.505], [1.13, 10.357, 16.023], [5.416, 9.439, 17.936], [6.225, 1.489, 17.638], [6.848, 5.626, 13.893], [1.313, 0.785, 17.846], [1.592, 7.901, 14.666], [2.175, 9.485, 14.863], [9.897, 3.56, 16.044], [7.895, 7.31, 14.761], [1.043, 7.396, 17.505]]}, "structure_after_r2SCAN": {"cell_angstrom": [10.5, 10.5, 31.0], "elements": "Si Si O O O Si O Si Si O O Si O O Si O O O O O O Si O O Si Si Si Si O O O Si O O O O Si O Si O O O O O Si O O O Si O O Si O Si O O Si O O O Si O Si O O O O O Si O Si O Hf O Hf O O O O O O O O O Hf Hf Hf Hf O O O O O O O Hf Hf Hf O O O O O Hf Hf O O O O Hf O Hf O O O Hf O Hf Hf O Hf O O Hf O O O O Hf Hf Hf O Hf O O O O O Hf O Hf O O O W O O O O O W O O O O Nb W O O O O O O O O O O O O W O W W Nb O", "tags": "1101001110111000010010110100001001100010000000110111110001011111001110111111111111212121212221121122212222212222121221221212122121211121211112221111111111111111111111111111111", "positions_angstrom": [[0.78, 4.637, 12.727], [5.768, 7.56, 9.757], [6.332, 1.3, 5.445], [4.824, 4.756, 12.127], [5.314, 8.679, 8.652], [4.929, 1.329, 6.298], [6.24, 2.168, 10.221], [7.609, 3.02, 10.464], [0.843, 10.499, 12.304], [9.841, 3.925, 7.172], [7.335, 3.992, 11.741], [8.547, 10.488, 13.263], [2.339, 4.153, 12.868], [1.359, 10.039, 5.691], [8.41, 9.022, 7.639], [3.289, 8.158, 5.872], [5.456, 6.79, 6.668], [0.115, 3.584, 11.707], [3.045, 9.826, 7.884], [9.927, 9.384, 7.21], [4.496, 6.727, 10.239], [8.284, 3.799, 7.633], [3.709, 2.669, 11.019], [10.134, 10.832, 13.353], [10.483, 0.13, 6.336], [10.424, 7.552, 12.24], [7.74, 1.018, 6.219], [6.879, 6.454, 7.362], [4.402, 2.863, 6.378], [0.426, 1.409, 7.206], [0.759, 1.006, 11.043], [3.821, 6.833, 6.651], [3.861, 0.31, 5.608], [5.96, 3.213, 13.898], [10.469, 4.523, 14.137], [8.003, 7.577, 7.034], [0.567, 2.962, 7.598], [3.082, 6.84, 8.129], [10.48, 2.389, 10.625], [7.867, 2.301, 7.206], [8.279, 9.181, 9.231], [9.19, 0.723, 5.465], [6.716, 6.516, 8.982], [3.444, 5.372, 6.024], [4.472, 10.071, 8.658], [1.948, 3.514, 7.024], [7.71, 1.353, 13.414], [4.356, 0.216, 10.148], [2.856, 9.693, 6.254], [0.721, 6.161, 12.151], [8.886, 2.026, 10.627], [3.513, 5.808, 9.333], [6.606, 8.18, 10.975], [6.144, 1.625, 13.679], [8.104, 3.951, 9.225], [0.556, 2.949, 9.216], [3.469, 4.04, 6.974], [0.802, 8.911, 11.923], [7.447, 10.14, 7.001], [9.804, 7.56, 13.736], [6.233, 4.427, 12.847], [5.269, 1.1, 12.426], [3.404, 4.145, 11.65], [10.687, 7.328, 19.248], [3.98, 4.497, 8.479], [5.157, 0.792, 7.832], [2.676, 5.08, 10.51], [8.323, 9.944, 11.754], [4.89, 1.55, 10.92], [7.414, 4.981, 6.938], [8.136, 8.7, 10.769], [9.214, 7.552, 11.143], [8.234, 8.182, 21.18], [2.765, 9.339, 21.694], [8.045, 2.785, 21.153], [4.725, 3.983, 19.562], [9.809, 1.667, 21.163], [10.154, 1.642, 17.999], [4.439, 9.34, 19.79], [1.032, 4.661, 20.076], [8.824, 3.406, 16.349], [6.315, 9.025, 21.516], [2.828, 11.058, 25.307], [6.395, 4.13, 21.554], [2.826, 4.374, 23.781], [3.057, 5.209, 19.742], [6.326, 9.623, 23.787], [9.881, 10.872, 19.679], [4.576, 8.22, 23.301], [6.466, 1.482, 21.359], [9.828, 11.055, 25.312], [8.076, 10.742, 23.494], [2.826, 2.998, 25.254], [3.735, 10.003, 15.723], [7.769, 6.598, 20.011], [4.578, 1.709, 24.879], [2.867, 10.752, 20.082], [9.682, 5.497, 19.932], [2.827, 8.249, 25.257], [1.077, 10.742, 23.491], [1.08, 8.221, 23.3], [4.657, 5.715, 15.425], [1.076, 5.492, 23.489], [6.327, 4.375, 23.782], [8.078, 1.708, 24.88], [2.824, 5.807, 25.308], [8.075, 8.222, 23.301], [9.705, 4.129, 21.651], [4.576, 2.971, 23.298], [8.077, 6.958, 24.88], [1.079, 2.97, 23.296], [9.827, 4.374, 23.781], [9.822, 9.447, 21.659], [6.328, 5.803, 25.31], [7.904, 1.476, 19.197], [4.576, 6.958, 24.882], [8.078, 2.97, 23.297], [6.227, 10.515, 19.825], [1.078, 6.958, 24.879], [9.827, 8.245, 25.254], [1.114, 2.977, 21.208], [4.577, 5.492, 23.493], [2.839, 1.66, 21.544], [9.827, 9.624, 23.785], [9.662, 8.164, 16.77], [4.58, 10.745, 23.49], [9.827, 2.994, 25.25], [8.547, 5.857, 15.639], [2.828, 9.625, 23.784], [4.668, 2.72, 21.189], [1.078, 1.709, 24.877], [2.971, 4.15, 21.586], [4.356, 7.995, 21.185], [8.198, 9.571, 19.696], [6.326, 11.052, 25.316], [2.452, 3.489, 18.44], [9.828, 5.805, 25.308], [2.582, 6.909, 20.902], [6.395, 5.172, 19.446], [9.867, 6.872, 21.486], [0.962, 8.141, 21.134], [6.328, 2.992, 25.249], [8.078, 5.492, 23.491], [6.324, 8.244, 25.256], [0.981, 7.191, 17.536], [8.105, 9.404, 14.38], [8.267, 11.129, 16.385], [2.762, 11.087, 18.03], [4.61, 1.337, 19.737], [0.833, 6.261, 15.867], [8.142, 2.011, 17.342], [6.472, 5.388, 17.45], [2.179, 10.854, 13.21], [1.043, 9.706, 19.808], [2.418, 6.25, 18.103], [4.815, 1.017, 16.657], [6.354, 5.918, 15.659], [5.683, 0.888, 15.013], [8.169, 4.054, 19.522], [4.919, 6.44, 20.069], [10.059, 5.414, 17.796], [6.688, 7.675, 15.738], [3.384, 2.229, 16.46], [1.301, 1.689, 19.609], [0.903, 3.477, 16.446], [1.152, 11.426, 15.963], [5.779, 10.45, 17.864], [6.363, 2.386, 17.128], [6.799, 5.604, 13.791], [1.721, 2.086, 17.657], [1.293, 8.803, 14.739], [2.128, 10.278, 14.986], [10.194, 4.729, 15.994], [8.778, 7.835, 15.292], [1.754, 8.727, 17.328]]}, "run_times": ["melt and quench of 2 cells with the learned potential PET-MAD, 64 runs (175 atoms): 2,221 to 6,387 s each on 4 vCPUs (AMD EPYC, Intel Xeon).", "r²SCAN relaxation, 128 runs (175 atoms): 112 to 1,471 s each on 16 vCPUs (AMD EPYC, Intel Xeon).", "HSE06 single point, 4 runs (175 atoms): 628 to 1,194 s each on 16 vCPUs (AMD EPYC, Intel Xeon)."]}